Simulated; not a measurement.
{"formula": "La2O2S", "space_group": "P-3m1", "property": "an insulator's quasiparticle gap, as photoemission measures it", "method": {"name": "G₀W₀, starting from the crystal as relaxed in r²SCAN", "program": "dft", "settings": {"start": "r²SCAN"}, "as_run": ["G₀W₀ from r²SCAN, by the DFT code, on the structure that r²SCAN relaxed in the DFT code, with the screening's full dependence on frequency and without spin–orbit coupling or phonons. G₀W₀'s gap includes the effect of the self-energy's off-diagonal terms."], "by_quantity": ["band gap, least direct gap: G₀W₀ from r²SCAN"], "in_general": "One step of many-body perturbation theory corrects a starting functional's band edges for screened exchange and correlation. Excitons, phonons and spin–orbit coupling, which usually lower absorption edges, are left out. Started from r²SCAN it averaged 0.1 eV above 24 simple solids' measured gaps, and started from HSE06 0.3, scattering by 0.2. Those tests extrapolated the basis, where this calculation takes the DFT code's correction for it, and their errors needn't hold where compact d or f levels form a band edge. None of these tests had the self-energy's off-diagonal terms. The DFT code calculates the quasiparticle levels. Our own scripts extrapolate them in k-points, apply the DFT code's correction for the incomplete basis and the effect of its off-diagonal terms, interpolate the corrections onto the crystal's denser bands, and for heavy atoms may estimate spin–orbit coupling from its effect in r²SCAN."}, "caution": "Some of these results are doubtful; see the notes after them.", "values": {"band_gap_by_G₀W₀_from_r²SCAN_in_eV": 4.59, "least_direct_gap_by_G₀W₀_from_r²SCAN_in_eV": 4.92, "excess_of_the_least_direct_gap_over_the_band_gap_by_G₀W₀_from_r²SCAN_in_eV": 0.33}, "structure": {"cell": {"a": 4.059, "c": 6.963}, "sites": [["La", "2d", "1/3", "2/3", 0.2807], ["O", "2d", "1/3", "2/3", 0.6277], ["S", "1a", 0, 0, 0]], "relaxed_in": "r²SCAN", "starting_structure": "a measured one from the Crystallography Open Database"}, "notes_on_the_results": {"notes": ["G₀W₀ from r²SCAN, by the DFT code, on the structure that r²SCAN relaxed in the DFT code, with the screening's full dependence on frequency and without spin–orbit coupling or phonons. G₀W₀'s gap includes the effect of the self-energy's off-diagonal terms.", "Band gap by G₀W₀: 4.59 eV, indirect, from A to K. The least direct gap is 4.92 eV, at Γ.", "In r²SCAN, G₀W₀'s two edge states lie 3.38 eV apart. With bare exact exchange in place of r²SCAN's exchange and correlation they would lie 11.0 eV apart, so screening and the bands' mixing together take back 6.4 eV. The quasiparticles' weights Z are 0.78 at the top and 0.82 at the bottom.", "Convergence: 72 k-points, with the screening and the empty bands cut off at 100 eV, give an unconverged 4.58 eV between the two states that form the edges once the basis is corrected, but before the bands mix. Extrapolating the mesh, from 24 and 72 points, changes that by 0.00 eV. The DFT code's own correction for the incomplete basis, taken from two further runs on that finer mesh, one without it and one with it and with the program's own choice of bands and screening cutoff, changes it by +0.11 eV. The self-energy's off-diagonal terms, which let the bands mix, are from one more run on that mesh, with more bands, and change the gap by −0.10 eV. The numerical error is about ±0.25 eV, mostly from the basis. That error's share from the basis isn't measured for this crystal, but is taken as 40% of the correction, and at least 0.25 eV. That of the mixing is taken as 1% of the gap.", "r²SCAN can mix the empty f levels of La with the d levels, which the off-diagonal terms can undo. The weights Z, the gaps between the same states and any remark on the bands' order are for the states before they mix. The compact f levels of La converge very slowly with the basis in GW, so where they form a band edge, the gap rests on the DFT code's correction for that basis, and may be off by a few tenths of an eV. Spin–orbit coupling narrows r²SCAN's gap by 0.04 eV.", "The self-energy's off-diagonal terms, which G₀W₀ usually leaves out, are included here. On their run's k-mesh, the off-diagonal terms narrow G₀W₀'s least direct gap by 0.32 eV."], "on_the_method": {"caveats": ["r²SCAN can mix the empty f levels of La with the d levels, which the off-diagonal terms can undo. The weights Z, the gaps between the same states and any remark on the bands' order are for the states before they mix. The compact f levels of La converge very slowly with the basis in GW, so where they form a band edge, the gap rests on the DFT code's correction for that basis, and may be off by a few tenths of an eV.", "The self-energy's off-diagonal terms, which G₀W₀ usually leaves out, are included here.", "The numerical error is about ±0.25 eV, mostly from the basis. That error's share from the basis isn't measured for this crystal, but is taken as 40% of the correction, and at least 0.25 eV. That of the mixing is taken as 1% of the gap."], "uncertainty_of_the_calculation": {"band gap": "0.25 eV"}}}, "run_times": {"this_calculation": ["G₀W₀@r²SCAN quasiparticle energies with their ground state, 2 runs (5 atoms, 246 bands, 100 eV screening cutoff): 11 s (24 k-points) and 21 s (72 k-points) on 4 vCPUs (Intel Xeon).", "G₀W₀@r²SCAN quasiparticle energies without the basis correction, with their ground state (5 atoms, 72 k-points, 246 bands, 100 eV screening cutoff): 39 s on 4 vCPUs (Intel Xeon).", "G₀W₀@r²SCAN quasiparticle energies with the basis correction, with their ground state (5 atoms, 72 k-points, 183 bands, 100 eV screening cutoff): 40 s on 4 vCPUs (Intel Xeon).", "G₀W₀@r²SCAN quasiparticle energies with the basis correction and off-diagonal terms, with their ground state (5 atoms, 72 k-points, 224 bands, 100 eV screening cutoff): 75 s on 4 vCPUs (Intel Xeon).", "r²SCAN single point with band energies (5 atoms, 144 k-points, bands at 9 k-points): 4 s on 4 vCPUs (Intel Xeon).", "r²SCAN+SOC single point with band energies (5 atoms, 144 k-points, with a search for the band edges over many further k-points): 4 s on 16 vCPUs (AMD EPYC).", "Together these used 14 vCPU-minutes."]}}